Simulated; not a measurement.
{"material": "amorphous SiO₂/largely crystalline HfO₂ with an oxide layer of 50% Ba and 50% V", "family": "dipole layers between amorphous silica and largely crystalline hafnia", "design": {"dopant": "Ba", "codopant": "V", "share": 50}, "added_cations_1e14_per_cm2": {"Ba": 3.63, "V": 3.63}, "method": "Learned potentials made this structure. NEP89 quenched the two films, and PET-MAD relaxed them, and then, with every mass set to 25 u, melted the middle of the stack at 5000 K, held it at 3200 K for 4.5 ps, cooled it to 1400 K in 9 ps and then to 100 K, and relaxed it. r²SCAN at 500 eV (PAW, Γ point, dipole correction) then relaxed it for up to 12 steps, towards 0.12 eV/Å. Atoms tagged 0 stayed where the potentials put them, and those tagged 2 moved as one body. The undoped stacks' and crystalline oxides' values were calculated beforehand in the DFT code, with the same PAW files. A threshold shift is the vacuum step of a blank, which is the same stack with a layer of HfO₂, less this stack's.", "check_against_measurements": "This method missed its check: for six elements, differences between mean shifts were 0.32 V off, where 0.25 was allowed and predicting no change gives 0.44. That supports a large change's direction, and not its size. The other quantities are unchecked. No measured shift was compared for Ba. No measured shift was compared for V.", "limits": "There is no silicon channel, gate metal or fixed charge, and the layer was put at the interface by hand. The potentials have no explicit long-range electrostatics. PET-MAD's energies favour large dipoles more than r²SCAN's do, so it probably exaggerates differences between layers. The slab's free faces can set its gap. The melt's height is fixed by an assumed volume for each oxide, which the added thickness mostly repeats.", "note": "This is one small glass. Its step scatters from glass to glass by 0.6 to 1.2 V, depending on the layer, so only the mean of many is a prediction. A state's shares are as the DFT code divides it among the atoms, and another division would give other shares.", "zero_of_the_shifts": "The blank only adds HfO₂ to HfO₂, which should shift nothing, yet its vacuum step lies 0.26 ± 0.05 V from that of the stack with no layer, for an unknown cause. So the zero of these shifts is unsure by about that much, and those from the blank were mostly more negative than the measured ones.", "threshold_shift_of_all_cells_V": {"mean": -0.621, "standard_error": 0.083, "cells": 127, "mean_from_the_stack_with_no_layer": -0.362}, "r2SCAN": {"vacuum_step_hafnia_less_silica_eV": 0.433, "slab_gap_eV": 2.42, "highest_filled_state_shares": {"O": 0.92, "Si": 0.0, "Hf": 0.04, "V": 0.03, "Ba": 0.0}, "lowest_empty_state_shares": {"O": 0.28, "Si": 0.01, "Hf": 0.0, "V": 0.69, "Ba": 0.02}, "threshold_shift_V": -1.983, "largest_force_left_eV_per_angstrom": 0.111, "dopants": {"Ba": {"effective_coordination_number": 5.94, "oxygen_bond_angstrom": 2.702, "share_of_its_oxygens_on_Si": 0.41, "share_of_its_oxygens_on_Hf": 0.45}, "V": {"effective_coordination_number": 3.47, "oxygen_bond_angstrom": 1.702, "share_of_its_oxygens_on_Si": 0.31, "share_of_its_oxygens_on_Hf": 0.44}}, "Si_O_Si_bridges": 44, "oxygens_on_one_Si": 8, "O_O_bonds": 0}, "structure_from_the_learned_potentials": {"cell_angstrom": [10.5, 10.5, 30.0], "elements": "O O Si O O O O O O O Si O O O Si Si O O Si Si O O Si Si O O Si O Si Si O Si Si Si Si Si O Si Si O Si O Si O O O O O Si O O O O O O Si O O O O O O O Si O O Si O O O O O Hf O O Hf O O O O O Hf Hf Hf O Hf O O O O Hf O O O Hf O O Hf Hf O O O O O O O Hf O O O Hf Hf Hf O O O O O O O O Hf O O O Hf Hf Hf O Hf O Hf O O Hf O O O O Hf Hf Hf O O O V O Ba O Ba O O V O O O Ba O O O Ba V O O V O", "tags": "0101110100101101000010010111110001110000000001010000111101111101111110002112122122111122222122111122112112122111211221212211211212222112112212211111111111111111111111", "positions_angstrom": [[8.918, 8.432, 8.46], [3.567, 10.088, 12.626], [9.775, 1.052, 7.226], [7.877, 10.329, 10.173], [10.277, 9.362, 10.41], [5.51, 0.582, 11.173], [4.837, 8.443, 8.058], [1.596, 7.464, 14.191], [6.283, 1.078, 8.674], [0.777, 1.049, 6.639], [8.697, 10.079, 14.37], [5.702, 6.305, 5.63], [0.998, 0.759, 11.779], [5.132, 6.567, 10.088], [7.134, 6.383, 6.502], [0.248, 9.814, 11.867], [3.78, 4.45, 5.375], [2.109, 9.531, 5.514], [1.842, 8.138, 6.356], [5.511, 2.351, 8.028], [5.348, 1.672, 17.301], [2.535, 3.349, 7.329], [4.111, 5.93, 6.026], [8.557, 3.47, 10.546], [6.579, 3.515, 7.806], [1.349, 8.626, 12.136], [0.873, 2.134, 10.929], [5.357, 6.087, 12.745], [1.01, 7.097, 12.723], [9.201, 9.882, 9.366], [4.159, 5.885, 7.65], [8.142, 3.76, 7.528], [2.794, 3.078, 8.898], [4.637, 4.903, 13.62], [2.45, 4.53, 11.512], [8.487, 6.024, 12.501], [8.94, 2.442, 6.927], [2.239, 0.499, 6.212], [9.228, 8.556, 6.87], [8.087, 7.658, 6.1], [5.133, 6.892, 8.493], [8.111, 5.044, 6.503], [3.501, 2.99, 6.064], [4.367, 2.756, 9.097], [4.866, 2.257, 6.554], [9.83, 2.529, 10.836], [2.849, 6.98, 5.707], [3.71, 4.202, 12.449], [3.508, 9.333, 8.388], [3.264, 0.193, 7.494], [6.653, 6.576, 8.044], [2.259, 8.384, 7.925], [9.959, 6.739, 12.505], [1.855, 5.984, 11.905], [1.439, 3.299, 11.93], [4.484, 9.821, 11.331], [0.204, 7.961, 6.412], [2.605, 4.399, 9.895], [7.284, 2.459, 10.682], [7.464, 6.931, 11.607], [5.387, 8.534, 11.655], [5.473, 3.787, 14.374], [8.663, 4.085, 9.039], [6.754, 0.994, 10.228], [3.583, 9.681, 9.968], [8.549, 4.586, 11.722], [5.835, 6.996, 11.515], [1.763, 2.023, 9.576], [3.664, 5.739, 14.682], [9.102, 10.183, 6.617], [2.8, 1.732, 5.282], [9.939, 0.973, 8.846], [10.346, 8.013, 24.292], [5.043, 10.079, 21.104], [7.523, 2.763, 18.762], [6.846, 2.765, 24.294], [1.406, 5.307, 21.115], [1.599, 4.058, 24.666], [3.346, 1.29, 22.904], [1.597, 7.968, 20.876], [10.344, 9.264, 22.708], [3.346, 2.764, 24.292], [0.576, 3.601, 17.394], [10.4, 9.056, 20.546], [10.101, 10.434, 19.023], [8.46, 6.625, 19.263], [8.596, 1.619, 24.718], [3.346, 6.541, 22.906], [6.847, 6.54, 22.906], [8.594, 9.308, 24.666], [8.596, 5.428, 23.193], [8.586, 10.459, 21.117], [10.347, 6.542, 22.902], [1.595, 1.617, 24.716], [1.459, 1.124, 19.139], [6.921, 5.196, 18.942], [2.083, 9.731, 18.762], [10.422, 3.876, 20.621], [3.346, 8.014, 24.293], [5.096, 1.618, 24.718], [1.537, 0.023, 21.074], [8.598, 8.034, 20.698], [10.345, 1.291, 22.906], [1.617, 2.719, 20.654], [3.673, 7.456, 19.65], [5.096, 6.868, 24.718], [5.057, 6.089, 19.193], [6.845, 9.263, 22.71], [10.345, 4.015, 22.712], [3.438, 1.688, 19.352], [6.872, 9.275, 20.59], [8.632, 1.319, 19.542], [6.847, 8.013, 24.293], [10.4, 7.547, 19.032], [10.262, 2.512, 19.005], [5.092, 4.059, 24.667], [8.592, 4.06, 24.668], [3.247, 4.858, 19.264], [6.846, 1.291, 22.906], [1.391, 1.763, 17.219], [8.598, 6.867, 24.718], [5.096, 0.178, 23.193], [6.515, 7.632, 19.416], [8.685, 2.679, 21.046], [3.346, 4.014, 22.708], [3.545, 3.413, 20.601], [7.005, 3.786, 20.467], [1.595, 0.178, 23.191], [5.2, 5.082, 20.983], [5.096, 5.428, 23.194], [5.095, 9.308, 24.666], [8.594, 0.179, 23.193], [6.846, 4.013, 22.71], [2.258, 6.691, 17.242], [3.199, 9.296, 20.397], [1.594, 9.308, 24.664], [4.534, 10.012, 18.605], [8.698, 5.275, 20.853], [3.346, 9.262, 22.709], [10.346, 2.764, 24.294], [1.72, 6.469, 19.497], [1.595, 5.428, 23.194], [1.595, 6.868, 24.718], [8.478, 6.612, 17.061], [8.106, 5.882, 14.083], [7.931, 7.095, 15.472], [9.568, 0.414, 15.412], [0.539, 9.025, 16.756], [8.833, 8.507, 14.965], [7.13, 3.908, 16.507], [3.903, 8.778, 14.921], [9.764, 3.625, 16.057], [3.242, 5.591, 16.387], [0.22, 5.014, 18.859], [6.898, 0.253, 19.212], [6.395, 7.44, 15.583], [5.111, 0.989, 14.659], [4.757, 5.507, 17.213], [1.815, 10.243, 14.655], [2.328, 4.159, 16.412], [0.59, 2.072, 14.46], [2.678, 9.04, 13.924], [7.225, 0.063, 14.098], [9.589, 9.949, 12.949], [5.138, 1.03, 18.813], [5.409, 2.519, 20.368]]}, "structure_after_r2SCAN": {"cell_angstrom": [10.5, 10.5, 30.0], "elements": "O O Si O O O O O O O Si O O O Si Si O O Si Si O O Si Si O O Si O Si Si O Si Si Si Si Si O Si Si O Si O Si O O O O O Si O O O O O O Si O O O O O O O Si O O Si O O O O O Hf O O Hf O O O O O Hf Hf Hf O Hf O O O O Hf O O O Hf O O Hf Hf O O O O O O O Hf O O O Hf Hf Hf O O O O O O O O Hf O O O Hf Hf Hf O Hf O Hf O O Hf O O O O Hf Hf Hf O O O V O Ba O Ba O O V O O O Ba O O O Ba V O O V O", "tags": "0101110100101101000010010111110001110000000001010000111101111101111110002112122122111122222122111122112112122111211221212211211212222112112212211111111111111111111111", "positions_angstrom": [[8.918, 8.432, 8.46], [3.617, 10.029, 12.609], [9.775, 1.052, 7.226], [7.883, 10.303, 10.158], [10.327, 9.36, 10.362], [5.52, 0.581, 11.156], [4.837, 8.443, 8.058], [1.61, 7.407, 14.133], [6.283, 1.078, 8.674], [0.777, 1.049, 6.639], [8.725, 10.104, 14.26], [5.702, 6.305, 5.63], [1.104, 0.738, 11.712], [5.133, 6.542, 10.07], [7.134, 6.383, 6.502], [0.34, 9.804, 11.809], [3.78, 4.45, 5.375], [2.109, 9.531, 5.514], [1.842, 8.138, 6.356], [5.511, 2.351, 8.028], [5.529, 1.647, 17.075], [2.535, 3.349, 7.329], [4.111, 5.93, 6.026], [8.596, 3.445, 10.535], [6.579, 3.515, 7.806], [1.408, 8.592, 12.071], [0.93, 2.131, 10.915], [5.513, 6.057, 12.668], [1.049, 7.07, 12.654], [9.216, 9.88, 9.363], [4.159, 5.885, 7.65], [8.142, 3.76, 7.528], [2.794, 3.078, 8.898], [4.744, 4.852, 13.459], [2.51, 4.533, 11.439], [8.528, 6.032, 12.402], [8.94, 2.442, 6.927], [2.239, 0.499, 6.212], [9.228, 8.556, 6.87], [8.087, 7.658, 6.1], [5.133, 6.892, 8.493], [8.111, 5.044, 6.503], [3.501, 2.99, 6.064], [4.367, 2.756, 9.097], [4.866, 2.257, 6.554], [9.889, 2.532, 10.833], [2.849, 6.98, 5.707], [3.856, 4.207, 12.227], [3.508, 9.333, 8.388], [3.264, 0.193, 7.494], [6.653, 6.576, 8.044], [2.259, 8.384, 7.925], [10.006, 6.72, 12.4], [1.922, 5.975, 11.852], [1.533, 3.288, 11.895], [4.521, 9.804, 11.308], [0.204, 7.961, 6.412], [2.569, 4.423, 9.817], [7.337, 2.425, 10.677], [7.545, 6.949, 11.471], [5.452, 8.526, 11.58], [5.553, 3.715, 14.199], [8.663, 4.085, 9.039], [6.772, 0.979, 10.225], [3.592, 9.681, 9.961], [8.566, 4.574, 11.68], [5.915, 6.994, 11.445], [1.775, 2.009, 9.539], [3.732, 5.702, 14.452], [9.102, 10.183, 6.617], [2.8, 1.732, 5.282], [9.939, 0.973, 8.846], [10.525, 7.917, 24.011], [5.22, 10.002, 20.791], [7.695, 2.677, 18.504], [7.024, 2.669, 24.014], [1.594, 5.198, 20.84], [1.778, 3.962, 24.386], [3.525, 1.194, 22.624], [1.782, 7.891, 20.612], [10.523, 9.168, 22.428], [3.525, 2.668, 24.012], [0.762, 3.578, 17.175], [10.571, 8.974, 20.299], [10.278, 10.34, 18.749], [8.633, 6.53, 19.06], [8.775, 1.523, 24.438], [3.525, 6.445, 22.626], [7.026, 6.444, 22.626], [8.773, 9.212, 24.386], [8.775, 5.332, 22.913], [8.766, 10.369, 20.831], [10.526, 6.446, 22.622], [1.774, 1.521, 24.436], [1.635, 1.035, 18.848], [7.095, 5.113, 18.674], [2.261, 9.648, 18.461], [10.59, 3.769, 20.362], [3.525, 7.918, 24.013], [5.274, 1.522, 24.437], [1.709, -0.068, 20.783], [8.765, 7.944, 20.468], [10.524, 1.195, 22.625], [1.789, 2.624, 20.357], [3.841, 7.372, 19.362], [5.275, 6.772, 24.438], [5.234, 6.01, 18.934], [7.024, 9.167, 22.429], [10.524, 3.919, 22.431], [3.62, 1.569, 19.104], [7.048, 9.188, 20.322], [8.808, 1.229, 19.261], [7.026, 7.917, 24.013], [10.564, 7.459, 18.812], [10.429, 2.432, 18.724], [5.271, 3.963, 24.386], [8.771, 3.964, 24.388], [3.421, 4.753, 18.98], [7.025, 1.195, 22.626], [1.565, 1.726, 16.945], [8.777, 6.771, 24.438], [5.275, 0.082, 22.913], [6.682, 7.537, 19.182], [8.853, 2.576, 20.774], [3.524, 3.918, 22.428], [3.716, 3.323, 20.336], [7.172, 3.69, 20.206], [1.774, 0.082, 22.91], [5.363, 4.991, 20.706], [5.274, 5.332, 22.914], [5.274, 9.212, 24.386], [8.773, 0.083, 22.913], [7.024, 3.917, 22.43], [2.362, 6.591, 17.012], [3.372, 9.211, 20.106], [1.773, 9.212, 24.384], [4.722, 9.927, 18.275], [8.861, 5.174, 20.611], [3.525, 9.166, 22.429], [10.525, 2.668, 24.014], [1.893, 6.387, 19.259], [1.774, 5.332, 22.914], [1.774, 6.772, 24.438], [8.63, 6.621, 16.858], [8.117, 5.88, 13.965], [7.969, 7.104, 15.332], [9.557, 0.4, 15.359], [0.538, 8.856, 16.597], [8.838, 8.51, 14.774], [7.297, 3.81, 16.282], [3.988, 8.652, 14.85], [9.959, 3.636, 15.836], [3.378, 5.519, 16.171], [0.343, 4.956, 18.625], [7.087, 0.145, 18.918], [6.44, 7.446, 15.531], [5.134, 0.931, 14.602], [4.91, 5.451, 16.946], [1.906, 10.134, 14.641], [2.51, 4.062, 16.149], [0.722, 1.934, 14.383], [2.751, 8.941, 13.886], [7.279, 0.1, 13.899], [9.694, 9.995, 12.886], [5.313, 0.93, 18.562], [5.58, 2.426, 20.127]]}, "run_times": ["melt and quench of 2 cells with the learned potential PET-MAD, 64 runs (166 atoms): 2,913 to 5,235 s each on 4 vCPUs (AMD EPYC, Intel Xeon).", "r²SCAN relaxation, 128 runs (166 atoms): 122 to 1,188 s each on 16 vCPUs (AMD EPYC, Intel Xeon).", "HSE06 single point, 4 runs (166 atoms): 581 to 1,053 s each on 16 vCPUs (AMD EPYC)."]}